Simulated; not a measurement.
{"formula": "Ca2Sn3Bi3", "space_group": "P-62m", "property": "Bader charges", "method": {"name": "r²SCAN+rVV10, with Bader's analysis of the density", "program": "our DFT code", "known_error": "In our tests on over 100 crystals, our DFT code's and VASP's mean charges of an element differed by 0.01 e in the median, and by about 0.3 e at most, in perchlorates, where our DFT code's match a calculation with all the electrons."}, "notes": ["A Bader charge is not an oxidation state: in a salt it's usually smaller, and in an alloy it also counts how the atoms share the space.", "Our own script averages the atoms' charges, and gives any maximum of the density on a bond between two like atoms of a non-metal or metalloid to those atoms.", "Electrons between the atoms, as in an electride, count as an atom's unless the density has a maximum there.", "The values leave out spin–orbit coupling."], "values": {"mean_charges_e": {"Ca": 1.34, "Sn": -0.03, "Bi": -0.86}, "mean_basin_volumes_Å3": {"Ca": 15.3, "Sn": 29.3, "Bi": 40.3}}, "structure": {"cell": {"a": 8.093, "c": 4.22}, "sites": [["Ca", "2c", "1/3", "2/3", 0], ["Sn", "3f", 0.2165, 0, 0], ["Bi", "3g", 0.6506, 0, 0.5]], "relaxed_in": "r²SCAN+rVV10", "starting_structure": "a calculated one from the Alexandria database"}, "ground_state": {"method": "r²SCAN+rVV10", "program": "our DFT code", "energy_above_hull_meV_per_atom": 103, "magnetic_order": "none"}, "notes_on_the_results": {"notes": ["The remaining notes are on the crystal's structure and ground state.", "Spin–orbit coupling takes the ground state's density of states at the Fermi level from 0.34 to 0.42 per eV per atom."]}, "run_times": {"this_property": ["Our DFT code, r²SCAN+rVV10 single point with Bader charges (8 atoms, 432 k-points): 41 s on 4 vCPUs (Intel Xeon)."]}}